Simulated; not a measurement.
{"film": "amorphous In–Zn oxide (In:Zn = 1:3)", "defect": "one added H", "method": "Plane-wave PAW DFT in VASP 6.6.1, with the potentials In_d, Ga_d_GW, Zn, O and H, at 450 eV, in a periodic amorphous cell of about 72 metal atoms, made self-consistent at the one k-point (¼, ¼, ¼). Each run begins with a rough one in PBEsol, which in a charged cell gives a BRMIX warning, as it starts from neutral atoms. Every run is a single point at a structure that r²SCAN relaxed in our DFT code, in a cell that a learned potential had quenched. A defect's structure is a minimum from a search about one site. It needn't be the lowest there, nor its charge the stable one. The cell has one defect for about 100 O, and a uniform background cancels any charge. Its O are matched to the perfect film's by the least movement, which also names any vacant site, and a distance from the defect is from the nearest of that site and its H. r²SCAN and LAK are meta-GGAs, and HSE06 is a screened hybrid. A shift is a core electron's binding energy, as XPS sees it, less its element's mean in the perfect cell. An initial-state shift has no hole, and is that of the depth of r²SCAN's 1s level, for the metals too. A shift with the hole comes from the cost in total energy of taking an electron from one atom's O 1s, In 3d, Ga 2p or Zn 2p shell and out of the cell, while the valence electrons relax, without spin, and the atoms and the other core electrons are held. That cost less the 1s level's depth is set against its mean over eight O, or two atoms of that metal, drawn at random from the perfect cell, and the difference is added to the initial-state shift. A defect's cell is aligned with the perfect one on the levels of the half of the atoms that lie furthest from the defect. The atoms described are any hydroxyl's O, the nearest metal to any H on metal and, where electrons are trapped, the nearby metal or pair of metals whose spheres gain most s electrons in r²SCAN. Beside an H, those must also match the metals that hold the electrons in our DFT code. If that leaves no O or no metal, the most changed one is added, which is that within 4 Å whose 1s level the defect moves most, up or down. In, Ga and Zn count as bonded to O within 2.65, 2.35 and 2.5 Å, and to H within 2.45, 2.2 and 2.25, and H to O within 1.3.", "film's_making": "The film is modelled by 7 cubic, periodic and stoichiometric cells of 153 atoms, with no surface and no hydrogen of their own. A learned potential cooled each from a melt, at 30 K/ps from 1,900 to 700 K, at no pressure. Most compositions were cooled more slowly, but those like this one then tend to crystallise. 3 more of this film's cells were dropped for beginning to crystallise. r²SCAN relaxed the cells to zero pressure, though a cube keeps a shear stress of about 1 GPa, and aged them: it put a vacancy (neutral, and +2) or a proton at each O, or a hydride beside each metal atom, relaxed, undid that and relaxed again, and kept any form that was over 0.04 eV lower with no O–O or metal–metal bond. A wider search can still find lower ones. A sputtered or ALD film isn't made so, and its structure may differ.", "known_errors": "An initial-state shift can have the wrong sign beside a defect: in our first 450 or so defects, r²SCAN's hole added 0.4 to 1.0 eV at a hydroxyl, and took 0.3 to 1.0 eV from a metal with trapped electrons, 0.2 ± 0.1 from a hydride's metal and 0.1 ± 0.2 from an O beside a vacancy. Beside a charged defect that was alone, with no free carriers, the shifts would be roughly 0.2 eV higher for each positive charge and lower for each negative one, which can be 100% of them, and that isn't added. The few drawn atoms leave the zero of the shifts with a hole unsure by about 0.04 eV, or 8% of a shift of 0.5 eV. In five defects' cells, a cutoff of 600 eV or four k-points moved r²SCAN's shifts by at most 0.01 eV, or 2% of their mean size. Between gases, such shifts were within about 5% of those of PySCF with all electrons, though each metal had only two or three gases. No larger cell was tried, and no second code has repeated a film.", "lab_check": "Against hydroxyls' measured O 1s shifts in eight crystalline hydroxides and oxyhydroxides, r²SCAN's were 14% (0.16 eV) off on average, mostly too small, which passes our bar of 25%. LAK's and HSE06's were 12% off. In amorphous InGaZnO₄, ZnGa₂O₄ and ZnAl₂O₄, seven separations of O 1s from a metal's line, less the same in that metal's own oxide, were 92% (0.23 eV) off in r²SCAN, which misses that bar, though the sources themselves scatter by 0.1 to 0.3 eV. The shifts of metal–metal bonds in GaSe and InSe had the right sign and were 33% too small, but are too few for a test. No shift at a vacancy or a hydride was checked.", "series": "XPS shifts: added H atoms in amorphous In–Zn oxide (In:Zn = 1:3)", "cell": {"name": "cell 2, site 130", "atoms_with_no_defect": "In18 Zn54 O81", "side_Å": 12.27, "film's_density_g/cm³": 6.03}, "charge": "−1", "hydrogen_is": "H on metal", "atoms_within_4_Å_of_the_defect_or_described_below,_by_their_numbers_in_this_cell,_xyz_in_Å": "H 153: 0.00 0.00 0.00; Zn 19: -1.26 -0.98 -0.23; Zn 71: 1.51 -0.29 0.85; In 13: 0.76 1.46 -1.45; O 106: 2.31 0.16 -0.91; O 130: -0.96 2.26 -0.59; O 116: 1.03 1.36 1.87; Zn 26: -0.94 1.99 1.44; O 132: -1.84 -1.01 1.67; O 102: 0.04 -0.35 -2.74; O 134: -0.41 -2.67 -0.87; O 117: -2.81 -0.39 -1.33; O 147: 1.65 -1.81 2.06; Zn 40: -2.65 1.63 -1.32; In 2: -0.44 -2.29 2.73; Zn 41: -1.87 -0.40 -3.13; Zn 23: 0.11 -2.33 -2.84; Zn 31: 2.63 -1.00 -2.47; O 118: 2.04 3.13 -0.69; O 80: -3.12 1.73 1.31; Zn 52: 2.20 2.87 1.29", "about_this_form": ["This form came from a search for H on metal, which usually isn't the lowest at this charge: in r²SCAN a hydroxyl beside a metal–metal bond is often lower.", "The film doesn't go back once this defect is undone, so its changes include a lasting rearrangement."], "atoms": [{"line": "O 1s of atom 130", "is": "the most changed O within 4 Å", "neighbours_(and_how_many_O_each_metal_has)": "Zn at 1.94 Å (4 O), Zn at 2.05 Å (5 O), In at 2.09 Å (5 O), In at 2.24 Å (5 O)", "from_the_defect_Å": 2.53, "in_the_perfect_film": "Zn at 1.95 Å (5 O), Zn at 2.00 Å (5 O), Zn at 2.03 Å (4 O), In at 2.05 Å (5 O)", "moved_from_there_Å": 1.13, "initial-state_shift_in_r²SCAN_eV": 0.09, "of_which_the_change_from_the_perfect_film_eV": -0.3, "shift_with_the_hole_eV": {"r²SCAN": 0.1, "LAK": 0.09, "HSE06": 0.1}}, {"line": "Zn 2p of atom 19", "is": "the nearest metal to an H on metal", "neighbours": "O at 1.99, 1.99 and 1.99 Å; H at 1.62 Å; nearest metal Zn at 2.91 Å", "from_the_defect_Å": 1.62, "in_the_perfect_film": "O at 1.98, 1.99, 2.03 and 2.03 Å; nearest metal Zn at 2.90 Å", "moved_from_there_Å": 0.16, "initial-state_shift_in_r²SCAN_eV": 0.53, "of_which_the_change_from_the_perfect_film_eV": 0.28, "shift_with_the_hole_eV": {"r²SCAN": 0.29, "LAK": 0.29, "HSE06": 0.28}}], "other_atoms_within_4_Å": {"columns": "the atom (and its neighbours), its distance from the defect in Å, its initial-state shift in r²SCAN, and the change in that from the perfect film, in eV", "rows": ["Zn 71 (3 O and 1 H, was 4 O) 1.76 0.47 -0.07", "In 13 (5 O and 1 H, was 5 O) 2.20 -0.03 0.00", "O 106 (InZn3) 2.49 -0.05 -0.17", "O 116 (InZn3) 2.53 -0.17 -0.06", "Zn 26 (5 O) 2.63 0.01 0.00", "O 132 (In2Zn2) 2.68 0.20 -0.03", "O 102 (InZn3) 2.76 -0.35 0.06", "O 134 (InZn3) 2.84 -0.12 -0.16", "O 117 (Zn4) 3.14 0.26 0.28", "O 147 (InZn3) 3.20 0.51 0.05", "Zn 40 (4 O, was 5 O) 3.38 -0.15 -0.15", "In 2 (6 O) 3.59 0.46 0.12", "Zn 41 (5 O) 3.66 -0.07 0.01", "Zn 23 (5 O) 3.68 -0.01 0.07", "Zn 31 (4 O) 3.74 -0.08 0.03", "O 118 (InZn3) 3.80 -0.39 -0.18", "O 80 (InZn3, was InZn4) 3.80 0.04 0.08", "Zn 52 (4 O) 3.84 -0.35 -0.01"]}, "initial-state_shifts_in_r²SCAN_of_the_cell's_81_O": {"mean_change_from_the_perfect_film_of_the_10_within_4_Å_eV": -0.04, "greatest_eV": {"here": 0.63, "at_the_same_sites_in_the_perfect_film": 0.61}, "number_over_+0.8_eV": {"here": 0, "at_the_same_sites_in_the_perfect_film": 0}}, "rough_addition_to_the_shifts_beside_the_defect_if_it_were_alone,_with_no_background_or_free_carriers,_as_a_point_charge_in_the_film's_calculated_static_permittivity_eV": -0.2, "mean_seconds_for_one_hole_on_16_vCPUs,_with_the_last_two_starting_from_r²SCAN's_orbitals": {"the start in PBEsol": 243, "r²SCAN": 442, "LAK": 654, "HSE06": 2628}, "run_times": ["r²SCAN ground state, with core levels and field gradients, in VASP, 2 runs (153 to 154 atoms): 330 to 356 s each on 16 vCPUs (Intel Xeon).", "single points with a core hole in r²SCAN, then LAK, then HSE06, in VASP, 2 runs (154 atoms): 3,568 to 4,367 s each on 16 vCPUs (Intel Xeon).", "LAK ground state, with core levels and field gradients, in VASP (154 atoms): 689 s on 16 vCPUs (Intel Xeon).", "HSE06 ground state, with core levels and field gradients, in VASP (154 atoms): 2,327 s on 16 vCPUs (AMD EPYC)."]}